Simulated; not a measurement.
{"series": "Exchange of X in WX4 with H2, in the gas", "what_changes": "the ligand X", "about": "These values are gathered from the members' own records, and the series may have further members that aren't given here. A pair of members is compared in the methods that have both. The methods disagree on it if two put it in opposite orders, each by more than any stated margin, and it's otherwise too close to tell if one is within that margin. Signs are counted likewise. A percentage is null where the mean size is within the margin. Agreement between methods doesn't show that they're right.", "quantities": [{"quantity": "the reaction's enthalpy at 298 K, in kJ/mol", "methods_and_checks": ["Single points, in Gaussian bases, on PBE0-D3(BJ) structures, with shared vibrational and spin–orbit terms. CCSD(T) is in a triple-zeta basis, with MP2's correction to quadruple zeta. A member may never have been made. The check that follows covers only the members that are marked as within it. On 30 measured exchange enthalpies (nearly all the mean, per ligand, of replacing all of a centre's halides, methyls or hydrides with HF or water), ωB97M-V is off by a mean of 5 kJ/mol (11%), and passes the marks that were set beforehand."], "members": [{"member": "WF4 (X = F)", "note": "In ωB97M-V, the saddle is a mixture of spins (⟨S²⟩ is 0.30, against 0.00 for a pure singlet), and its energy isn't corrected for that.", "ωB97M-V": 108.1, "PBE0-D3(BJ)": 89.5, "r²SCAN-D4": 119.8, "ωB97M(2)": 122.0, "CCSD(T)": 116.7}, {"member": "WCl4 (X = Cl)", "ωB97M-V": 89.0, "PBE0-D3(BJ)": 94.7, "r²SCAN-D4": 106.2, "ωB97M(2)": 94.1, "CCSD(T)": 91.1}, {"member": "WBr4 (X = Br)", "ωB97M-V": 99.6, "PBE0-D3(BJ)": 108.0, "r²SCAN-D4": 117.1, "ωB97M(2)": 111.9, "CCSD(T)": 106.8}], "agreement": {"margin": 4.0, "all methods": {"on_each_member's_sign": {"agree": 3, "disagree": 0}, "on_each_pair's_order": {"agree": 1, "disagree": 2}}, "PBE0-D3(BJ) against ωB97M-V": {"on_each_member's_sign": {"agree": 3, "disagree": 0}, "on_each_pair's_order": {"agree": 1, "disagree": 2}, "mean_difference": -1.5, "mean_absolute_difference_as_percent_of_the_mean_size": 11.0, "mean_absolute_difference_in_changes_between_members_as_percent_of_their_mean_size": 141.4}, "r²SCAN-D4 against ωB97M-V": {"on_each_member's_sign": {"agree": 3, "disagree": 0}, "on_each_pair's_order": {"agree": 2, "disagree": 0, "too_close_to_tell": 1}, "mean_difference": 15.5, "mean_absolute_difference_as_percent_of_the_mean_size": 15.6, "mean_absolute_difference_in_changes_between_members_as_percent_of_their_mean_size": 30.4}, "ωB97M(2) against ωB97M-V": {"on_each_member's_sign": {"agree": 3, "disagree": 0}, "on_each_pair's_order": {"agree": 3, "disagree": 0}, "mean_difference": 10.4, "mean_absolute_difference_as_percent_of_the_mean_size": 10.5, "mean_absolute_difference_in_changes_between_members_as_percent_of_their_mean_size": 46.1}, "CCSD(T) against ωB97M-V": {"on_each_member's_sign": {"agree": 3, "disagree": 0}, "on_each_pair's_order": {"agree": 3, "disagree": 0}, "mean_difference": 5.97, "mean_absolute_difference_as_percent_of_the_mean_size": 6.0, "mean_absolute_difference_in_changes_between_members_as_percent_of_their_mean_size": 34.0}}}, {"quantity": "the saddle point's enthalpy over the separate reactants at 298 K, in kJ/mol", "methods_and_checks": ["Single points, in Gaussian bases, on PBE0-D3(BJ) structures, with shared vibrational and spin–orbit terms. CCSD(T) is in a triple-zeta basis, with MP2's correction to quadruple zeta. A member may never have been made. The check that follows covers only the members that are marked as within it. A check on 9 measured activation energies (of β-hydride elimination from alkyls of B, Al and Ga, and of the decay of SiH4, Si2H6 and GeH4) missed its marks, as only 5 gave a saddle in PBE0. With ωB97M-V added for such saddles, 9 of the same cases give one, and ωB97M-V is off by a mean of 10 kJ/mol (6.3%), and most on Si2H6, whose saddle lies under its products. Its changes between like molecules are 83% off, and too few are clear for a verdict. Any complex of the two reactants isn't calculated here. Where a Lewis acid meets a base such as NH3 or H2O, the barrier from their complex can be higher by 100 kJ/mol or more."], "members": [{"member": "WF4 (X = F)", "note": "The saddle is a singlet, and leads to products of that spin or to their complex. Reaching the triplet product needs a change of spin, and a saddle in that spin may lie lower. Oxidative addition followed by reductive elimination, a common path on a centre with d electrons to spare, wasn't searched. In ωB97M-V, the saddle is a mixture of spins (⟨S²⟩ is 0.30, against 0.00 for a pure singlet), and its energy isn't corrected for that.", "ωB97M-V": 133.5, "PBE0-D3(BJ)": 117.4, "r²SCAN-D4": 118.6, "ωB97M(2)": 138.0, "CCSD(T)": 143.2}, {"member": "WCl4 (X = Cl)", "note": "Oxidative addition followed by reductive elimination, a common path on a centre with d electrons to spare, wasn't searched.", "ωB97M-V": 120.9, "PBE0-D3(BJ)": 106.8, "r²SCAN-D4": 111.6, "ωB97M(2)": 120.4, "CCSD(T)": 123.7}, {"member": "WBr4 (X = Br)", "note": "PBE0-D3(BJ) gave no saddle here that could be followed down to both sides, so for this barrier the structures and vibrations of the saddle and the reactants are ωB97M-V's. Oxidative addition followed by reductive elimination, a common path on a centre with d electrons to spare, wasn't searched.", "ωB97M-V": 114.7, "PBE0-D3(BJ)": 100.1, "r²SCAN-D4": 106.5, "ωB97M(2)": 117.0, "CCSD(T)": 117.7}], "agreement": {"margin": 4.0, "all methods": {"on_each_member's_sign": {"agree": 3, "disagree": 0}, "on_each_pair's_order": {"agree": 2, "disagree": 0, "too_close_to_tell": 1}}, "PBE0-D3(BJ) against ωB97M-V": {"on_each_member's_sign": {"agree": 3, "disagree": 0}, "on_each_pair's_order": {"agree": 3, "disagree": 0}, "mean_difference": -14.9, "mean_absolute_difference_as_percent_of_the_mean_size": 12.1, "mean_absolute_difference_in_changes_between_members_as_percent_of_their_mean_size": 10.6}, "r²SCAN-D4 against ωB97M-V": {"on_each_member's_sign": {"agree": 3, "disagree": 0}, "on_each_pair's_order": {"agree": 3, "disagree": 0}, "mean_difference": -10.8, "mean_absolute_difference_as_percent_of_the_mean_size": 8.8, "mean_absolute_difference_in_changes_between_members_as_percent_of_their_mean_size": 35.6}, "ωB97M(2) against ωB97M-V": {"on_each_member's_sign": {"agree": 3, "disagree": 0}, "on_each_pair's_order": {"agree": 2, "disagree": 0, "too_close_to_tell": 1}, "mean_difference": 2.1, "mean_absolute_difference_as_percent_of_the_mean_size": 2.0, "mean_absolute_difference_in_changes_between_members_as_percent_of_their_mean_size": 26.6}, "CCSD(T) against ωB97M-V": {"on_each_member's_sign": {"agree": 3, "disagree": 0}, "on_each_pair's_order": {"agree": 3, "disagree": 0}, "mean_difference": 5.17, "mean_absolute_difference_as_percent_of_the_mean_size": 4.2, "mean_absolute_difference_in_changes_between_members_as_percent_of_their_mean_size": 36.7}}}]}